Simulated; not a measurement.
{"title": "CH₃* + H* → CH₄(g), at two top atoms that face each other across a trough (Ga–CH₃ and P–H) on GaP(110)", "sort": "recombinative desorption", "process": "epitaxy on GaP from the vapour, or its doping, pretreatment or contamination", "equation": "CH₃* + H* → CH₄(g)", "surface": "GaP(110): unreconstructed, and the face of cleavage rather than the usual one of growth. It is clean but for the reacting site. The site is two top atoms that face each other across a trough (Ga and P), of which the first bears CH₃ and the second H. In the equation, * marks a group on the surface.", "series": [{"series": "recombinative desorption, as the crystal changes (reaction: CH₃* + H* → CH₄(g); face: (110); cover of the other sites: none; site: two top atoms that face each other across a trough)", "what_changes": "the crystal", "here": "GaP, at two top atoms that face each other across a trough (Ga–CH₃ and P–H)"}, {"series": "recombinative desorption, as the reaction changes (crystal: GaP; face: (110); cover of the other sites: none; site: two top atoms that face each other across a trough)", "what_changes": "the reaction", "here": "CH₃* + H* → CH₄(g), at two top atoms that face each other across a trough (Ga–CH₃ and P–H)"}, {"series": "recombinative desorption, as the site changes (reaction: CH₃* + H* → CH₄(g); crystal: GaP; face: (110); cover of the other sites: none)", "what_changes": "the site", "here": "at two top atoms that face each other across a trough (Ga–CH₃ and P–H)"}], "method": {"slab": "The slab has 5 atomic layers, and was built at the bulk's r²SCAN+rVV10 lattice constants. Its lowest layer is held, as is the underside's ending of H. The top's reconstruction and cover were chosen, and weren't tested against others. For this record DFT relaxed all but the 24 held atoms of the slab's 77 (Ga₃₀P₃₀CH₁₆), in a periodic cell of 11.53 by 10.87 Å at 90° (1.25 nm²) that is 25 Å high. Any DFT that went into making the slab beforehand, as for its lattice constants, was done in our DFT code, another plane-wave PAW code.", "dft": "Plane-wave PAW DFT in VASP 6.6.1, with a cutoff of 500 eV, a 2×2 mesh of k-points shifted from Γ by 0.5 and 0.5 of a step, Gaussian smearing of 0.02 eV and a dipole correction. Each gas is one molecule in a box, at the same cutoff. The PAW datasets are VASP's C_GW_new, Ga_d, H_GW and P_h, whose projectors are applied in real space on slabs. Structures were converged on r²SCAN+rVV10's own forces, to 0.03 eV/Å unless a doubt says otherwise, by our optimiser, in which a learned potential only chooses the next point. Each energy is then a single point from a fresh start, with its total moment held at a whole number. Where a closed shell on a slab had orbitals that polarise easily, or a narrow gap, a start with opposed moments was tried too, and a triplet if that won, if the gap was narrow or, in r²SCAN+rVV10, if one atom had filled and empty levels close together. A molecule with a small gap was tried at other total moments. Other methods began from r²SCAN+rVV10's moments, and on a slab kept an open shell's total. The lowest state is given, and that search can miss a lower one. The values in HSE06-D3(BJ), rev-vdW-DF2 and RPBE are such single points on r²SCAN+rVV10's structures, and not those methods' own minima or saddles. RPBE has no dispersion term, so can put a state that dispersion binds, as it does a large adsorbed molecule, far too high. Short launches in RPBE start each run, seed its spins, and print the charges of r²SCAN+rVV10's orbitals, which they then hold still. Their energies and forces, of which VASP can warn, aren't used.", "search": "Paths were searched with the potential PET-MAD (PET-MAD-S 1.6, learned from r²SCAN without spin), with D3(BJ) added. From 1 choice of reacting atoms it relaxed 95 poses with the bonds half made, tried to climb from 1 of them to saddles, and drove the bonds from 10 other starts, and found 10 paths, repeats included. One of the lowest paths was then tried in DFT. Each saddle has a negative curvature in DFT, and was followed down on both sides. A lower path, or another reaction altogether, may exist.", "zero_point_terms": "They are harmonic, from the vibrations of 13 atoms at and around the reacting bonds, with all the others held. Each is for r²SCAN+rVV10's own states, and needn't suit a method whose value is between others. DFT's are from central differences of 0.03 Å, which soften the turning of an X–H, so that a free H₂'s or HF's reads up to about 200i cm⁻¹. "}, "known_errors": ["This sort of step missed our check against measurements. Against 6 measured barriers to the desorption of H₂ from Si, Ge and diamond, and of HCl and HBr from Ge, with zero-point terms added and the lowest of our mechanisms for each, r²SCAN+rVV10 was off by 0.33 eV on average (15% of their mean size), and too high in 4. On the same structures the error was 0.34 eV (15%) in HSE06-D3(BJ), 0.43 eV (19%) in rev-vdW-DF2, 0.49 eV (21%) in RPBE. Of 8 differences over 0.3 eV between those cases, r²SCAN+rVV10 had the right sign in 8, and was off by 0.63 eV (39%) on average. Most of the references rest on desorption peaks with an assumed prefactor, and are uncertain by about 15%. The largest misses, on diamond, are each for one mechanism. These checks, and any counts of repeated searches, are from calculations in our DFT code, another code. On our DFT code's structures for 81 cases, VASP's barriers and energies differed from that code's by a mean 0.016 eV in r²SCAN+rVV10 (1.4% of their mean size), by 0.009 eV or less in HSE06-D3(BJ) and RPBE (under 1%), and by 0.031 eV in rev-vdW-DF2 (3%). In the 38 quickest of 64 cases that were repeated whole, r²SCAN+rVV10's values differed by a median 0.013 eV (1%). But three of those searches ended with another path or site, and had values up to fourfold, or 1.5 eV, apart.", "In 94 random steps of this kind, a second search with two to four times the tries found a path more than 0.1 eV lower, or one with no barrier, in 6, where barriers averaged 1.0 eV. Six slower ones hadn't ended, and neither search can find a mechanism that wasn't among its routes.", "In our DFT code, a finer k-mesh moved barriers and reaction energies by under 0.01 eV on average (under 1%), and by 0.17 eV at most.", "Energies are electronic ones, extrapolated to no smearing, with no zero-point, thermal or entropy terms and no spin–orbit coupling. They hold for this slab and coverage, and the slab's size wasn't varied for this case."], "reacting_bonds": {"site_and_mechanism": "the two groups join and leave", "bonds_to_form": ["C74–H73"], "bonds_to_break": ["Ga5–C74", "P8–H73"]}, "outcome": "One saddle was found on the path.", "values": [{"quantity": "barrier", "definition": "The energy of the saddle less that of the surface before the step.", "eV": {"r²SCAN+rVV10": 1.26, "HSE06-D3(BJ)": 1.33, "rev-vdW-DF2": 1.23, "RPBE": 1.34}, "agreement": "The slab's 3 methods with dispersion span 0.10 eV, or 8% of r²SCAN+rVV10's value.", "zero_point_term_to_add_eV": {"r²SCAN+rVV10": -0.07}}, {"quantity": "reverse barrier", "definition": "The energy of the saddle less that of the path's end.", "eV": {"r²SCAN+rVV10": 1.72, "HSE06-D3(BJ)": 1.78, "rev-vdW-DF2": 1.7, "RPBE": 1.97}, "agreement": "The slab's 3 methods with dispersion span 0.08 eV, or 5% of r²SCAN+rVV10's value.", "zero_point_term_to_add_eV": {"r²SCAN+rVV10": -0.11}}, {"quantity": "reaction energy", "definition": "The energy of the products apart less that of the surface before the step. It's negative where the step releases energy. The surface after is the lowest of 2 relaxed forms.", "eV": {"r²SCAN+rVV10": -0.26, "HSE06-D3(BJ)": -0.22, "rev-vdW-DF2": -0.31, "RPBE": -0.78}, "agreement": "The slab's 3 methods with dispersion agree on the sign, and span 0.09 eV, or 35% of r²SCAN+rVV10's value. RPBE, without dispersion, has the same sign as r²SCAN+rVV10.", "zero_point_term_to_add_eV": {"r²SCAN+rVV10": 0.03}}, {"quantity": "reaction energy before anything leaves", "definition": "The energy of the path's end less that of the surface before the step.", "eV": {"r²SCAN+rVV10": -0.46, "HSE06-D3(BJ)": -0.45, "rev-vdW-DF2": -0.47, "RPBE": -0.63}, "agreement": "The slab's 3 methods with dispersion agree on the sign, and span 0.02 eV, or 4% of r²SCAN+rVV10's value. RPBE, without dispersion, has the same sign as r²SCAN+rVV10.", "zero_point_term_to_add_eV": {"r²SCAN+rVV10": 0.04}}, {"quantity": "desorption energy of what leaves", "definition": "The energy of the products apart less that of the path's end. It includes the surface's relaxation afterwards, and no barrier to it was searched for.", "eV": {"r²SCAN+rVV10": 0.2, "HSE06-D3(BJ)": 0.23, "rev-vdW-DF2": 0.16, "RPBE": -0.15}, "agreement": "The slab's 3 methods with dispersion agree on the sign, and span 0.07 eV, or 35% of r²SCAN+rVV10's value. RPBE, without dispersion, has the opposite sign to r²SCAN+rVV10.", "zero_point_term_to_add_eV": {"r²SCAN+rVV10": -0.01}}], "rate_constants": {"about": "log₁₀ of rates in s⁻¹ over one saddle at one site, by harmonic transition-state theory. Each takes its method's energies, and r²SCAN+rVV10's quantum vibrations of the atoms that the zero-point terms cover, with those under 50 cm⁻¹ raised to that. The spread is that of the methods with dispersion. It isn't the whole error, since tunnelling, other paths, anharmonic motion and the other atoms' entropy are left out. None is given where a barrier is too low for the theory, or from a molecule that the method binds by under 3kT. They haven't been checked against measurements, and aren't rates of growth or etching.", "tables": [{"of": "From the surface before the step over the saddle.", "rates": [{"celsius": 400, "log10_per_second": {"r²SCAN+rVV10": 3.1, "HSE06-D3(BJ)": 2.5, "rev-vdW-DF2": 3.3, "RPBE": 2.5}, "spread_in_decades": 0.8}, {"celsius": 550, "log10_per_second": {"r²SCAN+rVV10": 4.7, "HSE06-D3(BJ)": 4.2, "rev-vdW-DF2": 4.9, "RPBE": 4.2}, "spread_in_decades": 0.7}, {"celsius": 700, "log10_per_second": {"r²SCAN+rVV10": 5.8, "HSE06-D3(BJ)": 5.4, "rev-vdW-DF2": 6.0, "RPBE": 5.4}, "spread_in_decades": 0.6}]}, {"of": "Backwards from the path's end over the saddle. The molecule can desorb instead, so this doesn't rank gases by how readily they react.", "rates": [{"celsius": 400, "log10_per_second": {"r²SCAN+rVV10": -2.1, "HSE06-D3(BJ)": -2.5, "rev-vdW-DF2": null, "RPBE": null}}, {"celsius": 550, "log10_per_second": {"r²SCAN+rVV10": null, "HSE06-D3(BJ)": -0.3, "rev-vdW-DF2": null, "RPBE": null}}]}]}, "notes": ["HSE06-D3(BJ)'s exact exchange is on VASP's coarser grid (PRECFOCK = Fast). "], "states": {"about": "All of these are r²SCAN+rVV10's, unless a key names another method. An atom's number is its place in the cell, and a bonded neighbour is any atom within about 1.3 times the sum of the covalent radii, which at a saddle can be a mere contact. Energies count from the surface before the step, with any arriving gas far away. An imaginary wavenumber is from DFT's curvature along a direction that the optimiser's model gave, so its size is roughly a lower limit. Stiff vibrations are the harmonic ones above 1300 cm⁻¹, of the atoms around the reacting bonds alone. A slab's gap and edges are those of the whole thin slab at its k-points, surface states and underside included, so they aren't the material's own. Those points omit Γ, so they can overstate even the slab's gap, and serve only to compare states. Where a molecule has no bound empty level, its LUMO is a state of its box. The dipole is the whole cell's, and is positive where its positive end is on top. Bader's charges are from VASP's smooth valence density, in basins that critic2 found, and in tests lay up to 0.23 e from those of our DFT code (about 6% of Si's, and 10% of H's). ", "in_order": [{"state": "the surface before the step", "is": "a minimum", "energy_eV": 0.0, "lengths_Å": {"C74–H73": 3.04, "Ga5–C74": 1.98, "P8–H73": 1.41}, "stiff_vibrations_per_cm": [1437, 1441, 2423, 3009, 3097, 3111], "bonded_neighbours_Å": {"Ga5": "C74 1.98, P3 2.39, P2 2.39, P17 2.42", "P8": "H73 1.41, Ga10 2.36, Ga11 2.36, Ga20 2.43", "H73": "P8 1.41", "C74": "H77 1.09, H76 1.09, H75 1.09, Ga5 1.98"}, "bader_charges_e": {"Ga5": 0.98, "P8": -0.17, "H73": -0.4, "C74": -0.32}, "gap_eV": {"r²SCAN+rVV10": 1.76, "HSE06-D3(BJ)": 2.24}, "band_edges_from_the_vacuum_eV": {"r²SCAN+rVV10": {"highest_filled": -5.58, "lowest_empty": -3.82}, "HSE06-D3(BJ)": {"highest_filled": -5.83, "lowest_empty": -3.59}}, "dipole_e_Å": -0.17}, {"state": "the path's start", "is": "a minimum", "energy_eV": 0.0, "lengths_Å": {"C74–H73": 2.99, "Ga5–C74": 1.98, "P8–H73": 1.41}}, {"state": "the saddle", "is": "a saddle", "energy_eV": 1.26, "lengths_Å": {"C74–H73": 1.5, "Ga5–C74": 2.19, "P8–H73": 1.72}, "angles_deg": {"Ga5–C74–H73": 132, "P8–H73–C74": 153}, "imaginary_wavenumber_per_cm": 1282, "stiff_vibrations_per_cm": [1330, 1408, 3020, 3216, 3230], "bonded_neighbours_Å": {"Ga5": "C74 2.19, P3 2.37, P2 2.37, P17 2.39", "P8": "H73 1.72, Ga11 2.32, Ga10 2.34, Ga20 2.42", "H73": "P8 1.72", "C74": "H75 1.08, H77 1.08, H76 1.09, Ga5 2.19"}, "bader_charges_e": {"Ga5": 0.93, "P8": -0.74, "H73": 0.17, "C74": -0.48}, "gap_eV": {"r²SCAN+rVV10": 1.82, "HSE06-D3(BJ)": 2.29}, "dipole_e_Å": -0.07}, {"state": "the path's end", "is": "a minimum", "energy_eV": -0.46, "lengths_Å": {"C74–H73": 1.09, "Ga5–C74": 3.15, "P8–H73": 3.9}, "stiff_vibrations_per_cm": [1310, 1317, 1534, 1540, 2997, 3098, 3137, 3147], "bonded_neighbours_Å": {"Ga5": "P2 2.32, P3 2.32, P17 2.32", "P8": "Ga10 2.31, Ga11 2.31, Ga20 2.37", "H73": "C74 1.09", "C74": "H75 1.09, H77 1.09, H73 1.09, H76 1.09"}, "bader_charges_e": {"Ga5": 0.82, "P8": -0.76, "H73": 0.02, "C74": -0.01}, "gap_eV": {"r²SCAN+rVV10": 1.88, "HSE06-D3(BJ)": 2.35}, "dipole_e_Å": -0.15}, {"state": "the surface after the step", "is": "a minimum", "bonded_neighbours_Å": {"Ga5": "P2 2.31, P3 2.31, P17 2.32", "P8": "Ga10 2.31, Ga11 2.31, Ga20 2.37"}, "bader_charges_e": {"Ga5": 0.8, "P8": -0.77}, "gap_eV": {"r²SCAN+rVV10": 1.88, "HSE06-D3(BJ)": 2.34}, "band_edges_from_the_vacuum_eV": {"r²SCAN+rVV10": {"highest_filled": -5.79, "lowest_empty": -3.92}, "HSE06-D3(BJ)": {"highest_filled": -6.03, "lowest_empty": -3.69}}, "dipole_e_Å": -0.24}, {"state": "the leaving gas", "is": "a molecule of CH₄", "lengths_Å": {"C74–H73": 1.09}, "bonded_neighbours_Å": {"H73": "C74 1.09", "C74": "H75 1.09, H73 1.09, H77 1.09, H76 1.09"}, "bader_charges_e": {"H73": -0.04, "C74": 0.12}, "homo_lumo_gap_eV": {"r²SCAN+rVV10": 9.67, "HSE06-D3(BJ)": 10.15}}]}, "structures": {"about": "Positions in Å of the reacting groups and the atoms that hold them, with the vacuum along +z. The slab is periodic in its plane, so two bonded atoms may be printed a cell apart. The minima and saddles are r²SCAN+rVV10's.", "the path's start": "P2 3.85 1.09 15.17; P3 7.66 1.14 15.17; Ga5 5.74 2.56 15.11; P8 3.86 6.84 14.83; Ga10 1.74 7.83 14.53; Ga11 5.97 7.84 14.53; P17 5.78 3.94 13.12; Ga20 3.89 5.28 12.97; H73 3.87 5.98 15.96; C74 5.63 3.69 16.73; H75 5.89 3.08 17.60; H76 6.29 4.55 16.69; H77 4.60 4.03 16.87", "the saddle": "P2 3.83 1.07 15.15; P3 7.66 1.17 15.21; Ga5 5.71 2.49 14.93; P8 3.89 6.71 15.04; Ga10 1.85 7.76 14.57; Ga11 5.87 7.79 14.52; P17 5.77 3.96 13.04; Ga20 3.88 5.35 13.04; H73 4.43 5.41 16.05; C74 5.14 4.12 16.28; H75 5.16 3.90 17.34; H76 5.95 4.71 15.87; H77 4.22 3.89 15.76", "the path's end": "P2 3.84 1.13 15.16; P3 7.69 1.13 15.16; Ga5 5.76 2.29 14.59; P8 3.85 6.58 15.16; Ga10 1.93 7.71 14.56; Ga11 5.77 7.72 14.56; P17 5.77 4.02 13.05; Ga20 3.85 5.38 13.11; H73 5.73 4.72 18.02; C74 5.65 3.90 17.30; H75 5.96 2.96 17.76; H76 6.32 4.16 16.46; H77 4.62 3.84 16.95"}, "run_times": ["relaxations with the learned potential PET-MAD and D3(BJ) (77 atoms): 32 s on 8 vCPUs (AMD EPYC).", "search for the step's paths with the learned potential PET-MAD and D3(BJ) (77 atoms): 1,309 s on 16 vCPUs (AMD EPYC).", "r²SCAN+rVV10 relaxation in VASP, with the learned potential PET-MAD choosing the steps, 3 runs (72 to 77 atoms): 492 to 968 s each on 32 vCPUs (AMD EPYC, Intel Xeon).", "r²SCAN+rVV10 single point in VASP, after a rough start in RPBE, 7 runs (72 to 77 atoms): 410 to 1,178 s each on 32 vCPUs (AMD EPYC, Intel Xeon).", "r²SCAN+rVV10 search for saddles and their ends in VASP, with the learned potential PET-MAD choosing the steps (77 atoms): 5,357 s on 32 vCPUs (AMD EPYC).", "r²SCAN+rVV10 relaxation of a molecule in VASP, with the learned potential PET-MAD choosing the steps (5 atoms): 87 s on 8 vCPUs (Intel Xeon).", "r²SCAN+rVV10 single point of a molecule in VASP, after a rough start in RPBE (5 atoms): 97 s on 8 vCPUs (AMD EPYC).", "rev-vdW-DF2 single point of a molecule in VASP, after a rough start in RPBE (5 atoms): 36 s on 8 vCPUs (AMD EPYC).", "RPBE single point of a molecule in VASP, after a rough start in RPBE (5 atoms): 22 s on 8 vCPUs (Intel Xeon).", "HSE06-D3(BJ) single point of a molecule in VASP, after a rough start in RPBE (5 atoms): 29 s on 8 vCPUs (AMD EPYC).", "rev-vdW-DF2 single point in VASP, after a rough start in RPBE, 4 runs (72 to 77 atoms): 184 to 280 s each on 32 vCPUs (AMD EPYC).", "RPBE single point in VASP, after a rough start in RPBE, 4 runs (72 to 77 atoms): 159 to 218 s each on 32 vCPUs (AMD EPYC, Intel Xeon).", "HSE06-D3(BJ) single point in VASP, after a rough start in RPBE, 4 runs (72 to 77 atoms): 1,335 to 1,995 s each on 32 vCPUs (AMD EPYC, Intel Xeon).", "r²SCAN+rVV10 force constants by finite differences in VASP, 4 runs (72 to 77 atoms): 8,007 to 19,464 s each on 32 vCPUs (AMD EPYC, Intel Xeon).", "r²SCAN+rVV10 force constants by finite differences in VASP (5 atoms): 764 s on 8 vCPUs (Intel Xeon)."]}